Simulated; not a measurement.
{"formula": "NiO", "space_group": "Fm-3m", "property": "sound speeds, the Debye temperature, and rough estimates of the thermal conductivity", "method": {"name": "Christoffel's equation for sound, starting from the crystal as relaxed in BEEF-vdW", "program": "VASP 6.6.1", "run_in": "BEEF-vdW", "by_quantity": ["Debye temperature, longitudinal speed of sound, transverse speed of sound: BEEF-vdW, from the elastic constants"], "in_general": "The elastic constants, from strained cells in the ground state's own method, give the speeds and the Debye temperature. Cahill's model gives the conductivity of a glass, and Slack's formula a rough one for the crystal, with no scattering calculated and the anharmonicity guessed from Poisson's ratio. In our test on 51 measured crystals, with r²SCAN's elastic constants, Slack's was typically off by a factor of 2.6, either way. The ground state's own program gives the stresses. Our own scripts fit the elastic constants to them, and apply the published formulas."}, "structure": {"cell": {"a": 4.228}, "sites": [["Ni", "4a", 0, 0, 0], ["O", "4b", 0.5, 0.5, 0.5]], "relaxed_in": "BEEF-vdW", "starting_structure": "a measured one from the Crystallography Open Database"}, "values": {"longitudinal_sound_speed_of_a_polycrystal_in_km/s": 6.55, "shear_sound_speed_of_a_polycrystal_in_km/s": 3.42, "Debye_mean_of_the_sound_speeds_in_km/s": 3.8, "highest_sound_speed_in_any_direction_in_km/s": 6.96, "lowest_sound_speed_in_any_direction_in_km/s": 3.09, "acoustic_impedance_of_a_polycrystal_in_MRayl": 43.0, "Debye_temperature_from_the_elastic_constants_in_K": 535, "least_lattice_thermal_conductivity_at_300_K_by_Cahill's_model_in_W/(m_K)": 1.34, "lattice_thermal_conductivity_at_300_K_by_Slack's_formula_in_W/(m_K)": 22.6}, "notes_on_the_results": {"notes": ["Sound, from the elastic constants by VASP's BEEF-vdW: in a polycrystal 6.55 km/s lengthwise and 3.42 in shear, from a bulk modulus of 180 GPa, a shear modulus of 76.6 GPa and a density of 6.56 g/cm³. Its acoustic impedance is 43.0 MRayl.", "The three waves' speeds in km/s are 6.96, 3.09 and 3.09 along a. Over all directions they range from 3.09 to 6.96.", "Debye temperature: 535 K, from a mean speed of 3.80 km/s, which is over the single crystal's directions and weights the slowest waves most.", "Cahill's model gives 1.34 W/(m K) at 300 K for the conductivity that its lattice would have as a glass, which is roughly the least that it could have.", "Slack's formula gives 23 W/(m K) at 300 K, for 2 atoms in the primitive cell and a Grüneisen parameter of 1.86, which is only guessed from Poisson's ratio, 0.31. No scattering of phonons was calculated."]}, "run_times": {"this_calculation": ["The learned potential PET-OMat, finite-difference Hessian to precondition DFT's relaxation, 5 runs (4 atoms): 1 to 2 s each on 4 vCPUs (AMD EPYC), summing to 6 s.", "VASP, BEEF-vdW relaxation in a fixed cell for the elastic constants, 5 runs (4 atoms, 500 k-points, spin-polarised, 1 step): 37 s to 1.9 min each on 16 vCPUs, summing to 6.5 min.", "Together these used 1.7 vCPU-hours."]}}